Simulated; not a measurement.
{"formula": "Fe(N2H4)(PO4)", "space_group": "Pccn", "property": "electric field gradients and quadrupole couplings", "method": {"name": "r²SCAN", "program": "dft", "known_error": "In our tests on 74 crystals, none a known magnet or with a U, 83 quadrupole couplings lay typically 10% from the measured ones, but small ones can be far off, and in four salts with nearly degenerate d orbitals Fe's Mössbauer splittings were mostly 1.6 to 3 times too large."}, "notes": ["The gradients are for atoms at rest. Vzz is the tensor's principal value of largest size. A coupling is the size of eQVzz/h, for the isotope's tabulated quadrupole moment Q (Stone, IAEA, INDC(NDS)-0833, 2021). A site's number counts its element's sites in the structure's order.", "The gradients are those of the magnetic state, whose order, uneven filling of the orbitals or slight distortion can give a site a gradient or an asymmetry that the structure's symmetry forbids. Where it makes a site's atoms differ, the largest is given. An NQR line leaves out the hyperfine field of that order, which would split it.", "Our tests had no ²H, and no ¹⁴N in a molecule. Where water or a CH₃, NH₃ or NH₄ group turns, a measured coupling is an average, and can be far smaller.", "The remaining notes are on the crystal's structure and ground state.", "r²SCAN can choose the wrong magnetic order, or give one to a crystal that really has none."], "caution": "Some of these results are doubtful; see the notes after them.", "structure": {"cell": {"a": 6.34, "b": 7.704, "c": 8.661}, "sites": [["Fe", "4a", 0, 0, 0], ["P", "4c", 0.25, 0.25, 0.2411], ["O", "8e", 0.0598, 0.1997, 0.1396], ["O", "8e", 0.1894, 0.0928, 0.8405], ["N", "8e", 0.2336, 0.6572, 0.0787], ["H", "8e", 0.1135, 0.6368, 0.0021], ["H", "8e", 0.1805, 0.6219, 0.1857]], "relaxed_in": "r²SCAN", "starting_structure": "a measured one from the Crystallography Open Database"}, "values": {"sites": {"Fe": {"Vzz_1e21_V_per_m2": 3.01, "asymmetry": 0.54}, "P": {"Vzz_1e21_V_per_m2": -0.25, "asymmetry": 0.35}, "O1": {"Vzz_1e21_V_per_m2": 8.93, "asymmetry": 0.39, "isotope": "17O", "quadrupole_coupling_size_MHz": 5.53, "highest_NQR_line_MHz": 1.61}, "O2": {"Vzz_1e21_V_per_m2": 9.43, "asymmetry": 0.15, "isotope": "17O", "quadrupole_coupling_size_MHz": 5.84, "highest_NQR_line_MHz": 1.74}, "N": {"Vzz_1e21_V_per_m2": 8.91, "asymmetry": 0.86, "Vzz_axis": "towards a neighbouring N", "isotope": "14N", "quadrupole_coupling_size_MHz": 4.4, "highest_NQR_line_MHz": 4.25}, "H1": {"Vzz_1e21_V_per_m2": 3.2, "asymmetry": 0.13, "isotope": "2H", "quadrupole_coupling_size_MHz": 0.221, "highest_NQR_line_MHz": 0.173}, "H2": {"Vzz_1e21_V_per_m2": 3.09, "asymmetry": 0.15, "isotope": "2H", "quadrupole_coupling_size_MHz": 0.213, "highest_NQR_line_MHz": 0.168}}}, "ground_state": {"method": "r²SCAN", "program": "dft", "energy_above_hull_meV_per_atom": 92, "magnetic_order": "antiferromagnetic"}, "notes_on_the_results": {"notes": ["By Löwdin's projections, N's p orbital along the axis of Vzz holds 1.06 electrons, and the two across it 1.52 each on average. These counts move charge from anions to cations, so they compare only between sites with like neighbours, and to about 0.03 electron. In our tests such counts followed large changes of a gradient, but not always those of about 10%.", "Where the asymmetry is near 1, Vzz's sign and axis say little.", "The remaining notes are on the crystal's structure and ground state.", "Without a U, the gap in r²SCAN of a compound with moments on an open d shell can be several times too narrow."]}, "run_times": {"this_property": ["r²SCAN single point with electric field gradients (48 atoms, 96 k-points, spin-polarised): 52 s on 16 vCPUs (AMD EPYC).", "r²SCAN single point (48 atoms, 96 k-points, spin-polarised): 73 s on 16 vCPUs (AMD EPYC).", "Together these used 33 vCPU-minutes."]}}